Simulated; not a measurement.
{"formula": "C9H16N3O5P", "space_group": "P-1", "property": "band gap", "method": {"name": "HSE06, without phonons or spin–orbit coupling, but for the values that name the coupling", "program": "dft", "known_error": "In our tests on crystals of molecules or rare-gas atoms, HSE06's gap was 2 to 4.6 eV narrower than our G₀W₀'s and 3.8 narrower than one measured band gap, though 0.3 above one edge of absorption."}, "notes": ["Coordinates of k are in the reciprocal axes of the conventional cell."], "structure": {"cell": {"a": 7.678, "b": 8.773, "c": 9.832, "alpha": 115.37, "beta": 94.52, "gamma": 97.64}, "sites": [["C", "2i", 0.0637, 0.295, 0.4903], ["C", "2i", 0.1887, 0.9997, 0.0496], ["C", "2i", 0.2064, 0.242, 0.5671], ["C", "2i", 0.2147, 0.8416, 0.9435], ["C", "2i", 0.2664, 0.0805, 0.4607], ["C", "2i", 0.3133, 0.8362, 0.829], ["C", "2i", 0.3424, 0.141, 0.9334], ["C", "2i", 0.357, 0.6745, 0.7125], ["C", "2i", 0.3766, 0.9891, 0.8232], ["H", "2i", 0.0411, 0.3753, 0.8807], ["H", "2i", 0.0509, 0.8099, 0.5601], ["H", "2i", 0.0172, 0.4066, 0.5711], ["H", "2i", 0.1145, 0.0077, 0.1412], ["H", "2i", 0.1119, 0.3228, 0.3999], ["H", "2i", 0.1609, 0.2269, 0.664], ["H", "2i", 0.1546, 0.9732, 0.4115], ["H", "2i", 0.1579, 0.727, 0.9517], ["H", "2i", 0.2134, 0.335, 0.1521], ["H", "2i", 0.2984, 0.536, 0.8431], ["H", "2i", 0.3188, 0.0975, 0.3671], ["H", "2i", 0.3695, 0.0464, 0.5194], ["H", "2i", 0.391, 0.2622, 0.9324], ["H", "2i", 0.4239, 0.4054, 0.5517], ["H", "2i", 0.4538, 0.9917, 0.7367], ["H", "2i", 0.4727, 0.34, 0.6909], ["P", "2i", 0.2308, 0.588, 0.1496], ["O", "2i", 0.0761, 0.6947, 0.1846], ["O", "2i", 0.191, 0.4558, 0.2179], ["O", "2i", 0.2224, 0.4883, 0.9777], ["O", "2i", 0.4017, 0.7129, 0.2313], ["O", "2i", 0.4121, 0.6672, 0.596], ["N", "2i", 0.2509, 0.1469, 0.0453], ["N", "2i", 0.335, 0.5386, 0.7441], ["N", "2i", 0.3695, 0.3819, 0.6353]], "relaxed_in": "r²SCAN+rVV10", "starting_structure": "a measured one from the Crystallography Open Database"}, "values": {"band_gap_eV": 4.33, "gap_type": "indirect, but nearly direct", "valence_top_at": "zone-boundary point k = (0.5, −0.5, 0)", "conduction_bottom_at": "zone-boundary point k = (0.5, 0, −0.5)", "least_direct_gap_eV": 4.35, "least_direct_gap_at": "zone-boundary point k = (0.5, −0.5, 0)", "band_gap_with_spin_orbit_eV": 4.33}, "ground_state": {"method": "r²SCAN+rVV10", "program": "dft", "energy_above_hull_meV_per_atom": 174, "band_gap_eV": 3.41, "magnetic_order": "none"}, "notes_on_the_results": {"notes": ["Spin–orbit coupling doesn't change the gap in r²SCAN on this structure, and so is taken not to change HSE06's.", "The remaining notes are on the crystal's structure and ground state.", "Its volume ends 7% smaller than in the measured structure from which it began. The calculation leaves out thermal and zero-point expansion."]}, "run_times": {"this_property": ["HSE06 single point with band energies (68 atoms, 12 k-points, bands at 7 k-points): 35 s on 16 vCPUs (Intel Xeon).", "r²SCAN single point, 2 runs (68 atoms): 10 s (18 k-points) and 33 s (80 k-points) on 16 vCPUs.", "r²SCAN single point with band energies, 3 runs (68 atoms, 18 k-points): from 17 s (bands at 38 k-points) to 42 s (bands at 15 k-points) on 16 vCPUs (Intel Xeon), summing to 88 s.", "r²SCAN+SOC single point with band energies (68 atoms, 18 k-points, with a search for the band edges over many further k-points): 27 s on 16 vCPUs (Intel Xeon).", "Together these used 51 vCPU-minutes.", "Of these, the runs added for a study of the band edges with spin–orbit coupling (methods run: r²SCAN, r²SCAN+SOC) used 42 vCPU-minutes.", "A calculation may also rest on runs that weren't added for it."]}}